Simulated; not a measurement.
{"step": "CHOH* → COH* + H*", "face": "NiSi(111)", "about": "Part of a network of reactions for the thermal atomic layer deposition of NiSi on itself. The slab was cut from the crystal at rev-vdW-DF2's lattice (a = 5.156, b = 3.364, c = 5.600 Å), and is 8.2 Å thick, with its lowest 57% of atoms held and Ni and Si outermost. In rev-vdW-DF2 it had the lowest surface energy, by only 1 to 3%, of 39 endings of 9 low-index faces that aren't polar, each in its smallest cell, at chemical potentials midway between those of the film's equilibria with its two neighbouring solids. In rev-vdW-DF2's tests of this slab with Cl, CO and an adatom, a finer k-mesh than the energies' moved an energy of adsorption by up to 0.01 eV (0.8%), a wider cell (where the site was the same) by 0.009 eV (0.7%), and more held layers by 0.03 eV (2.3%), where the percentages are of those energies' mean size.", "method": "Plane-wave PAW DFT in our DFT code. rev-vdW-DF2 made the structures and vibrations, from starts that learned potentials proposed, and r²SCAN+rVV10, optB88-vdW and RPBE are single points on those structures. optB88-vdW is close kin to rev-vdW-DF2, so their agreement shows little, and RPBE has no dispersion, so it binds large fragments too weakly. A star marks what is adsorbed. Each fragment is alone in its cell on a clean face, where a film that grows is crowded and rough. Energies are electronic, with no zero-point energy unless they say so. The slab is Ni42Si48, with its lowest 51 atoms held, in a cell of 1.16 nm² by 25 Å, with a dipole correction. Its k-mesh is 2×2 shifted for structures and 3×3 shifted for energies, which are extrapolated from a Gaussian smearing of 0.2 eV. Each energy had a search for lower electronic states. rev-vdW-DF2's also tested for a magnet, and the other methods have spin only where it found one. Wavenumbers are with the slab held still, so by the reduced mass the stretch of a bond to one of its atoms is too low, by up to about half where that atom is much the lighter. Reactants and products are each at their lowest found, and apart, from runs that aren't among those timed here. Atoms count as bonded within 1.22 times the sum of their covalent radii plus 0.1 Å, and hollows of different stacking aren't told apart.", "search": "The learned potential PET-MAD began 18 scans and 40 guesses with the bonds half made, and refined the lowest, which it also tried at 24 other places. Another learned potential climbed from 32 copies of the lowest tops. DFT tried 2 of the lowest paths, and a lower one may exist. Moves between sites and conformers are taken to be faster than the step. One calculator jumped between all these structures, which is the likely cause of any warning on its trajectory's energy.", "known_errors": ["Against 15 barriers of small molecules on Ru, Rh, Ir and NiAl, derived from measurements (three are those of functionals that match molecular beams, one of them RPBE), the mean absolute error was 0.41 eV (46% of the mean size) in rev-vdW-DF2, 0.50 (55%) in r²SCAN+rVV10, 0.35 (39%) in optB88-vdW and 0.16 (18%) in RPBE. On average rev-vdW-DF2 put the 7 from the gas 0.56 eV (77%) too low, the 5 splittings on the surface 0.29 eV (31%) too low and the 3 recombinations 0.28 eV (22%) too high. In rev-vdW-DF2, 29 differences between them of over 0.2 eV (0.87 on average) were 58% off, and 86% had the right sign. So rev-vdW-DF2 missed our pass mark (0.2 eV and 25%, with differences under 50% off and 85% right in sign). RPBE met it. Trends between faces are barely tested. No measured case had a halogen, a precursor or a large ligand, or was on Mo or a silicide.", "A random 162 steps were searched again on PET-MAD alone, about three times as hard and from another seed. In rev-vdW-DF2 its top was over 0.1 eV lower (about 14% of a typical barrier) in 24, and that much higher in 11. Only 10 of the lower ones were converged saddles that lead to the products, and those were at most 0.5 eV lower.", "As a test of the program alone, VASP made r²SCAN+rVV10 single points on the same structures for 1099 steps of smaller fragments without spin. Its barriers differed from our DFT code's by a mean 0.004 eV (0.6% of their mean size), and by at most 0.03."], "outcome": "The top is a saddle that was converged on DFT's forces, with a negative curvature along its mode. DFT relaxations from its two sides gave the structures before and after it. Those could stop at 0.05 eV/Å, so either may be a shelf and no true minimum.", "top_above_the_reactants_eV": {"rev-vdW-DF2": 0.99, "r²SCAN+rVV10": 1.13, "optB88-vdW": 1.0, "RPBE": 0.88, "range": "0.25 eV, 25% of their mean size (0.14 eV without RPBE)"}, "reaction_energy_eV": {"rev-vdW-DF2": 0.21, "r²SCAN+rVV10": 0.26, "optB88-vdW": 0.22, "RPBE": 0.12, "range": "0.14 eV, 69% of their mean size (0.05 eV without RPBE)", "signs": "agree"}, "rates": {"about": "By transition-state theory, at kT/h over the highest in free energy of the top and the two sides, with no tunnelling, diffusion or count of equivalent paths. Where two fragments meet, a constant is per site, and is to be multiplied by both coverages. The adsorbate's atoms vibrate harmonically on a rigid slab, with imaginary modes and those under 50 cm⁻¹ raised to that, which understates the entropy of what is loosely bound.", "°C": [200, 300, 400], "forward": {"rev-vdW-DF2_zero_point_change_to_the_top_eV": -0.16, "rev-vdW-DF2_prefactor_over_the_top_at_300_°C_per_s": "2.1e+13", "log10_rate_constant_per_s": {"rev-vdW-DF2": [4.3, 6.0, 7.1], "r²SCAN+rVV10": [2.9, 4.8, 6.1], "optB88-vdW": [4.3, 5.9, 7.1], "RPBE": [5.6, 7.0, 8.0], "range": [2.7, 2.2, 1.9], "range_without_RPBE": [1.4, 1.2, 1.0]}}, "backward": {"rev-vdW-DF2_zero_point_change_to_the_top_eV": -0.03, "rev-vdW-DF2_prefactor_over_the_top_at_300_°C_per_s": "4.6e+12", "log10_rate_constant_per_s": {"rev-vdW-DF2": [4.6, 6.0, 7.0], "r²SCAN+rVV10": [3.7, 5.3, 6.4], "optB88-vdW": [4.6, 6.0, 7.0], "RPBE": [4.9, 6.3, 7.2], "range": [1.2, 1.0, 0.8], "range_without_RPBE": [0.9, 0.7, 0.6]}}}, "in_rev-vdW-DF2": {"apart": {"CHOH*": "C to 2 Si; O to 1 Si", "COH*": "C to 1 Ni and 3 Si", "H*": "H to 1 Si"}, "along_the_path": {"before": {"eV_against_the_top_on_the_structures_mesh": -0.99, "parting_C1–H2_Å": 1.1, "bonded": "C to 2 Si"}, "top": {"eV_against_the_top_on_the_structures_mesh": 0.0, "parting_C1–H2_Å": 1.71, "bonded": "C to 2 Si; H to 1 Si"}, "after": {"eV_against_the_top_on_the_structures_mesh": -0.64, "parting_C1–H2_Å": 3.63, "bonded": "C to 1 Ni and 2 Si; H to 1 Si"}}, "at_the_top": {"bonds_to_the_slab_Å": {"C1–Si(s)": [1.9, 1.93], "H2–Si(s)": [1.64]}, "own_bonds_Å": {"C1–O3": 1.34, "O3–H4": 0.98}, "bader_charge_e": -1.53, "bader_charges_e": {"C1": -0.64, "H2": -0.38, "O3": -1.06, "H4": 0.56}, "work_function_eV": {"clean": 4.92, "with_it": 4.66}, "largest_move_of_a_slab_atom_Å": 0.26, "wavenumbers_cm-1": "976i 123 178 357 441 476 579 689 1146 1266 1413 3515", "structure_Å": "C1 0.00 0.00 1.02; H2 1.33 1.07 1.19; O3 -0.44 -0.31 2.25; H4 -1.16 0.30 2.51; Si(s) -0.83 1.06 -0.32; Si(s) 0.92 -1.18 -0.20; Si(s) 2.31 1.60 -0.01"}}, "run_times": ["a search for a fragment's poses with the learned potential PET-MAD (94 atoms): 315 s on 16 vCPUs (AMD EPYC).", "a search for a step's saddles with the learned potential PET-MAD (94 atoms): 806 s on 16 vCPUs (AMD EPYC).", "rev-vdW-DF2 search for a saddle and its ends in our DFT code, with the learned potential PET-MAD choosing the steps (94 atoms): 841 s on 16 vCPUs (AMD EPYC).", "rev-vdW-DF2 relaxation of a slab in our DFT code (90 atoms): 40 s on 16 vCPUs (AMD EPYC).", "rev-vdW-DF2 single point on a slab in our DFT code, with a search for lower electronic states, 3 runs (90 to 94 atoms): 27 to 399 s each on 16 vCPUs (AMD EPYC).", "r²SCAN+rVV10 single point on a slab in our DFT code, with a search for lower electronic states, 2 runs (90 to 94 atoms): 126 to 199 s each on 16 vCPUs (AMD EPYC).", "optB88-vdW single point on a slab in our DFT code, with a search for lower electronic states, 2 runs (90 to 94 atoms): 44 to 73 s each on 16 vCPUs (AMD EPYC).", "RPBE single point on a slab in our DFT code, with a search for lower electronic states, 2 runs (90 to 94 atoms): 29 to 46 s each on 16 vCPUs (AMD EPYC).", "searches for saddles and their ends with a learned potential, and not DFT (94 atoms): 18 s on one shared H100.", "rev-vdW-DF2 force constants of an adsorbate by finite differences in our DFT code (94 atoms): 577 s on 16 vCPUs (AMD EPYC)."]}